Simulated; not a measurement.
{"formula": "Cu3(AsO4)2", "space_group": "P2_1/c", "property": "electric field gradients and quadrupole couplings", "method": {"name": "r²SCAN+U (U = 3 eV on Cu)", "program": "dft", "known_error": "In our tests on 74 crystals, none a known magnet or with a U, 83 quadrupole couplings lay typically 10% from the measured ones, but small ones can be far off, and in four salts with nearly degenerate d orbitals Fe's Mössbauer splittings were mostly 1.6 to 3 times too large."}, "notes": ["The gradients are for atoms at rest. Vzz is the tensor's principal value of largest size. A coupling is the size of eQVzz/h, for the isotope's tabulated quadrupole moment Q (Stone, IAEA, INDC(NDS)-0833, 2021). A site's number counts its element's sites in the structure's order.", "The gradients are those of the magnetic state, whose order, uneven filling of the orbitals or slight distortion can give a site a gradient or an asymmetry that the structure's symmetry forbids. Where it makes a site's atoms differ, the largest is given. An NQR line leaves out the hyperfine field of that order, which would split it.", "The remaining notes are on the crystal's structure and ground state.", "In our tests on ten oxides and oxychlorides of divalent Cu, the gap in r²SCAN with a U missed measured ones by 0.4 eV on average, and was from 1.0 too narrow to 0.4 too wide.", "r²SCAN+U can choose the wrong magnetic order, or give one to a crystal that really has none."], "caution": "Some of these results are doubtful; see the notes after them.", "values": {"sites": {"Cu1": {"Vzz_1e21_V_per_m2": -19.1, "asymmetry": 0.34, "Vzz_axis": "at 78° to its shortest bond (to O)", "isotope": "63Cu", "quadrupole_coupling_size_MHz": 102, "highest_NQR_line_MHz": 51.8}, "Cu2": {"Vzz_1e21_V_per_m2": 22.2, "asymmetry": 0.38, "Vzz_axis": "towards a neighbouring O", "isotope": "63Cu", "quadrupole_coupling_size_MHz": 118, "highest_NQR_line_MHz": 60.4}, "Cu3": {"Vzz_1e21_V_per_m2": -16.5, "asymmetry": 0.72, "Vzz_axis": "at 82° to its shortest bond (to O)", "isotope": "63Cu", "quadrupole_coupling_size_MHz": 87.6, "highest_NQR_line_MHz": 47.4}, "As1": {"Vzz_1e21_V_per_m2": -1.87, "asymmetry": 0.43, "isotope": "75As", "quadrupole_coupling_size_MHz": 14.1, "highest_NQR_line_MHz": 7.24}, "As2": {"Vzz_1e21_V_per_m2": -3.89, "asymmetry": 0.43, "isotope": "75As", "quadrupole_coupling_size_MHz": 29.3, "highest_NQR_line_MHz": 15.1}, "O1": {"Vzz_1e21_V_per_m2": 12.9, "asymmetry": 0.63, "isotope": "17O", "quadrupole_coupling_size_MHz": 8.0, "highest_NQR_line_MHz": 2.25}, "O2": {"Vzz_1e21_V_per_m2": 12.9, "asymmetry": 0.61, "isotope": "17O", "quadrupole_coupling_size_MHz": 7.97, "highest_NQR_line_MHz": 2.25}, "O3": {"Vzz_1e21_V_per_m2": 13.2, "asymmetry": 0.77, "isotope": "17O", "quadrupole_coupling_size_MHz": 8.16, "highest_NQR_line_MHz": 2.24}, "O4": {"Vzz_1e21_V_per_m2": 13.3, "asymmetry": 0.61, "isotope": "17O", "quadrupole_coupling_size_MHz": 8.22, "highest_NQR_line_MHz": 2.32}, "O5": {"Vzz_1e21_V_per_m2": 13.6, "asymmetry": 0.44, "isotope": "17O", "quadrupole_coupling_size_MHz": 8.44, "highest_NQR_line_MHz": 2.45}, "O6": {"Vzz_1e21_V_per_m2": 12.4, "asymmetry": 0.84, "isotope": "17O", "quadrupole_coupling_size_MHz": 7.65, "highest_NQR_line_MHz": 2.08}, "O7": {"Vzz_1e21_V_per_m2": 13.3, "asymmetry": 0.73, "isotope": "17O", "quadrupole_coupling_size_MHz": 8.24, "highest_NQR_line_MHz": 2.28}, "O8": {"Vzz_1e21_V_per_m2": 13.8, "asymmetry": 0.35, "isotope": "17O", "quadrupole_coupling_size_MHz": 8.54, "highest_NQR_line_MHz": 2.51}}}, "structure": {"cell": {"a": 6.314, "b": 8.663, "c": 11.347, "beta": 92.62}, "sites": [["Cu", "4e", 0.0911, 0.1917, 0.069], ["Cu", "4e", 0.24, 0.6596, 0.6325], ["Cu", "4e", 0.3814, 0.0271, 0.6202], ["As", "4e", 0.1043, 0.0627, 0.3494], ["As", "4e", 0.4162, 0.6162, 0.3676], ["O", "4e", 0.0433, 0.2448, 0.3942], ["O", "4e", 0.0837, 0.0673, 0.6181], ["O", "4e", 0.13, 0.0518, 0.2018], ["O", "4e", 0.205, 0.6356, 0.4541], ["O", "4e", 0.3293, 0.5015, 0.9179], ["O", "4e", 0.3428, 0.657, 0.2244], ["O", "4e", 0.3939, 0.2423, 0.0825], ["O", "4e", 0.484, 0.0702, 0.8669]], "relaxed_in": "r²SCAN+U (U = 3 eV on Cu)", "starting_structure": "a measured one from the Crystallography Open Database"}, "ground_state": {"method": "r²SCAN+U", "program": "dft", "energy_above_hull_meV_per_atom": 0, "magnetic_order": "antiferromagnetic"}, "notes_on_the_results": {"notes": ["By Löwdin's projections, Cu1's d orbitals hold 9.22 electrons, and dxy + dx²−y² − (dxz + dyz)/2 − dz² is −0.69, with z along the axis of Vzz; Cu2's d orbitals hold 9.23 electrons, and dxy + dx²−y² − (dxz + dyz)/2 − dz² is +0.68, with z along the axis of Vzz; Cu3's d orbitals hold 9.23 electrons, and dxy + dx²−y² − (dxz + dyz)/2 − dz² is −0.65, with z along the axis of Vzz. These counts move charge from anions to cations, so they compare only between sites with like neighbours, and to about 0.03 electron. A positive imbalance makes Vzz more positive, but uneven p orbitals, which aren't counted, often outweigh it.", "Where the asymmetry is near 1, Vzz's sign and axis say little.", "The remaining notes are on the crystal's structure and ground state.", "In rougher runs, whose k-points may differ, another magnetic order lies only 2.9 meV per Cu above the one that is given, and has a gap in r²SCAN+U that is about 0.3 eV narrower.", "The electrons with a U may settle in several states, and this is the lowest that a search found in this cell."]}, "run_times": {"this_property": ["r²SCAN+U single point with electric field gradients (104 atoms, 30 k-points, spin-polarised): 5.3 min on 16 vCPUs (AMD EPYC).", "r²SCAN+U single point (104 atoms, 30 k-points, spin-polarised): 13 min on 16 vCPUs (AMD EPYC).", "Together these used 5.0 vCPU-hours."]}}